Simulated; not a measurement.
{"formula": "FeC2O4·2H2O", "space_group": "C2/c", "property": "magnetic ground state among collinear orders", "method": {"name": "r²SCAN+U+rVV10 (U = 2.5 eV on Fe)", "program": "dft", "known_error": "On oxides and halides with a U in our tests, it told rightly whether a magnet has a net moment or is an antiferromagnet in 158 of 184, missed measured ordered moments by 0.3 μB on average, and gave an order to 10 of 11 that really have none. Its competing phases and elements may have used one too. Put on one zero, their energies agreed within 0.13 meV per atom in nine of ten, but about one magnetic run in fifty ended in another state."}, "notes": ["The moments are spins alone, and a site's is that within a sphere whose radius is about 0.4 of its atom's shortest bond.", "In our tests on oxides, the gap in r²SCAN with a U missed measured ones by 0.5 eV on average, and was about as often too wide as too narrow."], "caution": "Some of these results are doubtful; see the notes after them.", "structure": {"cell": {"a": 11.07, "b": 5.585, "c": 9.292, "beta": 124.43}, "sites": [["Fe", "4e", 0, 0.0603, 0.25], ["H", "8f", 0.1696, 0.157, 0.1433], ["H", "8f", 0.2287, 0.3835, 0.6499], ["C", "8f", 0.0517, 0.4384, 0.8512], ["O", "8f", 0.0891, 0.3617, 0.4262], ["O", "8f", 0.0901, 0.2381, 0.9247], ["O", "8f", 0.1844, 0.0583, 0.2395]], "relaxed_in": "r²SCAN+U+rVV10 (U = 2.5 eV on Fe)", "starting_structure": "a measured one from the Crystallography Open Database"}, "values": {"magnetic_order": "antiferromagnetic", "kind_of_order_is_decided_in_this_method": true, "net_moment_μB_per_formula_unit": 0.0, "site_moments_μB": {"Fe": [3.49, -3.49]}, "list_of_orders": [{"order": "the ground state's order (spins opposed in half of the Fe–Fe pairs at 4.69 Å and all at 5.26 Å)", "energy_meV_per_magnetic_atom": -3.9}, {"order": "spins opposed in all of the Fe–Fe pairs at 4.69 Å and half at 5.26 Å", "energy_meV_per_magnetic_atom": -3.9}, {"order": "spins opposed in none of the Fe–Fe pairs at 4.69 Å and half at 5.26 Å", "energy_meV_per_magnetic_atom": -3.9}, {"order": "spins opposed in half of the Fe–Fe pairs at 4.69 Å and none at 5.26 Å", "energy_meV_per_magnetic_atom": -3.9}, {"order": "parallel spins", "energy_meV_per_magnetic_atom": 0}]}, "ground_state": {"method": "r²SCAN+U+rVV10", "program": "dft", "energy_above_hull_meV_per_atom": 40}, "notes_on_the_results": {"notes": ["By their coarse meshes of k-points, the list's energies can be several meV off.", "Its volume ends 9% smaller and its cell's a ends 8% shorter than in the measured structure from which it began. The calculation leaves out thermal and zero-point expansion.", "Spins are opposed in half of the Fe–Fe pairs at 4.69 Å and in all at 5.26 Å. The spins form (1 1 −1) layers 1.8 to 2.9 Å apart, two up and two down.", "This is the lowest state found from 16 collinear starts. The list's distances and energies, per Fe, are from rougher runs with fewer k-points, on the structure relaxed from parallel spins. With the two compared states relaxed and with the full k-points, this state lies 3.9 meV per Fe below parallel spins. The list leaves out further states, from −0.1 up.", "The electrons with a U may settle in several states, and this is the lowest that a search found in this cell."]}}